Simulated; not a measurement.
{"title": "HF breaking the Si–N back bond of (*N)₃SiF, with H₂O as the proton's relay, on β-Si₃N₄(10-10) with 4.5 NH₂ and 4.5 NH per nm²", "sort": "cleavage of a back bond", "process": "chemical etching, by neutral molecules or atoms in a vacuum, with no ions, light or solvent", "equation": "(*N)₃SiF + HF(g) + H₂O(g) → (*N)₂SiF₂ + *NH + H₂O(g)", "notation": "A star marks an atom that is bound to the rest of the solid, a dot a dangling bond, and (g) one molecule or atom in the gas.", "surface": "β-Si₃N₄(10-10) with 4.5 NH₂ and 4.5 NH per nm². On the reacting Si atom, F took the place of NH₂.", "molecules": ["HF, hydrogen fluoride", "H₂O, water"], "series": [{"series": "A molecule breaks one of a surface atom's bonds (the etchant: HF; the surface: β-Si₃N₄(10-10) with 4.5 NH₂ and 4.5 NH per nm²; the site: 1; the bond: to *N (a back bond); the atom's end groups: F; the atom's bonds to the solid: 3)", "what_changes": "the proton's relay", "here": "H₂O"}, {"series": "A molecule breaks one of a surface atom's bonds (the etchant: HF; the proton's relay: H₂O; the surface: β-Si₃N₄(10-10) with 4.5 NH₂ and 4.5 NH per nm²; the site: 1; the bond: to *N (a back bond); the atom's bonds to the solid: 3)", "what_changes": "the atom's end groups", "here": "F"}, {"series": "A molecule breaks one of a surface atom's bonds (the etchant: HF; the proton's relay: H₂O; the atom's end groups: F; the atom's bonds to the solid: 3; the kind of bond: one to the solid)", "what_changes": "the surface and its site, and where an atom has unlike bonds the one that breaks", "here": "β-Si₃N₄(10-10) with 4.5 NH₂ and 4.5 NH per nm²; site 1; (*N)₃SiF; bond to *N (a back bond)"}, {"series": "A molecule breaks one of a surface atom's bonds (the etchant: HF; the proton's relay: H₂O; the surface: β-Si₃N₄(10-10) with 4.5 NH₂ and 4.5 NH per nm²; the site: 1; the atom's end groups at first: F; the kind of bond: one to the solid; the earlier steps' gas: HF)", "what_changes": "the number of earlier steps on that atom", "here": "0, (*N)₃SiF, bond to *N (a back bond)"}], "method": {"slab": "The slab was cut from the bulk crystal, with six planes of Si. Its lowest layers are held at the bulk's places, and their cut bonds are capped with H. Its top was annealed with the learned potential PET-MAD-S 1.6, and r²SCAN+rVV10 then chose among several forms. For this record DFT relaxed all but the 48 held atoms of the slab's 118 (Si₃₆N₅₃H₂₈F), in a periodic cell of 11.56 by 11.56 Å at 98° (1.32 nm²) that is 22.5 Å high. The cell's sides and the held atoms' places were set beforehand, with our DFT code, another plane-wave PAW code.", "dft": "Plane-wave PAW DFT in VASP 6.6.1, with a cutoff of 500 eV, the Γ point alone, Gaussian smearing of 0.01 eV and a dipole correction. Each gas is one molecule in a box, at the same cutoff. The PAW datasets are VASP's F_GW_new, H_GW, N_GW_new, O_GW_new and Si, whose projectors are applied in real space on slabs. Structures were converged on r²SCAN+rVV10's own forces, to 0.03 eV/Å unless a doubt says otherwise, by our optimiser, in which a learned potential only chooses the next point. Each energy is then a single point from a fresh start, with its total moment held at a whole number. Where a closed shell on a slab had orbitals that polarise easily, or a narrow gap, a start with opposed moments was tried too, and a triplet if that won, if the gap was narrow or, in r²SCAN+rVV10, if one atom had filled and empty levels close together. A molecule with a small gap was tried at other total moments. Other methods began from r²SCAN+rVV10's moments, and on a slab kept an open shell's total. The lowest state is given, and that search can miss a lower one. The values in HSE06-D3(BJ), rev-vdW-DF2 and RPBE are such single points on r²SCAN+rVV10's structures, and not those methods' own minima or saddles. RPBE has no dispersion term, so can put a state that dispersion binds, as it does a large adsorbed molecule, far too high. Short launches in RPBE start each run, seed its spins, and print the charges of r²SCAN+rVV10's orbitals, which they then hold still. Their energies and forces, of which VASP can warn, aren't used. HSE06's exact exchange is on VASP's coarser grid (PRECFOCK = Fast), which by an estimate puts about 1% of such cases off by 0.02 to 0.05 eV, or over 10% of a small value.", "search": "Paths were searched with the potential PET-MAD (PET-MAD-S 1.6, learned from r²SCAN without spin), with D3(BJ) added. From 3 choices of reacting atoms it relaxed 240 poses with the bonds half made, tried to climb from 44 of them to saddles, and drove the bonds from 78 other starts, and found 0 paths. A path, or another reaction altogether, may exist. Beside those counts, a second search from 37 new starts, with another learned potential, offered DFT no further path. The lowest product was also sought by a second search, from new starts.", "zero_point_terms": "They are harmonic, from the vibrations of 12 atoms at and around the reacting bonds, with all the others held. DFT's are from central differences of 0.03 Å, which soften the turning of an X–H, so that a free H₂'s or HF's reads up to about 200i cm⁻¹. "}, "known_errors": ["Where 17 saddles from the same search were set against experiments, mostly for small molecules on silicon and metals, r²SCAN+rVV10's energy from the gas was off by 0.38 eV on average (70% of their mean size), and too low in 16. Against seven measured activation energies of eliminations from silanes, halodisilanes and germanes in the gas, r²SCAN+rVV10 with zero-point terms was off by 0.18 eV on average (8%), and missed our mark on the changes between like reactions (0.28 eV off, or about 100% of their mean size). On those molecules ωB97M-V (7%) and CCSD(T) (5%) met our marks. The highest step of one atom's removal didn't predict the measured activation energies of eight whole etches of Si and SiO₂, and missed our mark. Three of those, all by halogens or their atoms, had a stage for which no path to a stable product was found, and the other five were off by 0.8 eV on average (about 80%). These checks, and any counts of repeated searches, are from calculations in our DFT code, another code. The quickest 26 of 28 steps that were searched afresh in both codes had the same sort of outcome, though in one a search found only a part of the path. Their r²SCAN+rVV10 barriers and other energies differed by a mean 0.018 eV (under 2%), and by at most 0.05 eV but for two reaction energies (0.13 and 0.28 eV), whose searches probably found different products. The other 2 weren't compared.", "In a random 44 steps with a whole barrier, a harder search from another seed moved that by a mean 0.04 eV (3%), and lowered no highest saddle by over 0.05 eV, but in two it found only a barrier 0.3 or 0.5 eV (5 or 48%) higher. Of eight with a partial or stray path, it lowered one by 1.05 eV (75% of those barriers' mean). Of 11 with no barrier, it gave a saddle in one. ", "Energies are electronic ones, extrapolated to no smearing, with no zero-point, thermal or entropy terms and no spin–orbit coupling. They hold for this slab and coverage, and the slab's size wasn't varied for this case."], "reacting_bonds": {"mechanism_searched": "The reacting Si atom gains F, and the N atom from which it parts gains H. The proton goes by way of H₂O, which takes it and gives up one of its own.", "where_the_product's_search_began": "by a relay", "bonds_to_form": ["Si79–F119", "O121–H120", "N65–H122"], "bonds_to_break": ["F119–H120", "O121–H122", "Si79–N65"]}, "outcome": "No path for this step was found, so the barrier is unknown. The search ended thus: “The search with the potential found no path.” The product is the lowest that a separate search with the potential found, relaxed by DFT. That was the first search's, and a lower one was then found.", "values": [{"quantity": "barrier", "definition": "No path was found.", "eV": null}, {"quantity": "reaction energy", "definition": "The energy of the products apart less that of the reactants apart. It's negative where the step releases energy.", "eV": {"r²SCAN+rVV10": -0.47, "HSE06-D3(BJ)": -0.27, "rev-vdW-DF2": -0.34, "RPBE": -0.04}, "agreement": "The slab's 3 methods with dispersion agree on the sign, and span 0.20 eV, or 43% of r²SCAN+rVV10's value. RPBE, without dispersion, has the same sign as r²SCAN+rVV10.", "zero_point_term_to_add_eV": {"r²SCAN+rVV10": 0.12}}, {"quantity": "reaction energy to the lowest product found", "definition": "The same equation's energy, to the lowest product of a separate search over sites and conformers, which a learned potential proposed and DFT relaxed. No path to that product was calculated. This case's series take this value. Its route or site: by a relay. In it N65 is bonded to H122, Si59 and Si58; Si79 is bonded to F119, F118, N69 and N67; F119 is bonded to Si79; H122 is bonded to N65.", "eV": {"r²SCAN+rVV10": -0.69, "HSE06-D3(BJ)": -0.49, "rev-vdW-DF2": -0.61, "RPBE": -0.3}, "agreement": "The slab's 3 methods with dispersion agree on the sign, and span 0.20 eV, or 29% of r²SCAN+rVV10's value. RPBE, without dispersion, has the same sign as r²SCAN+rVV10."}], "states": {"about": "All of these are r²SCAN+rVV10's, unless a key names another method. An atom's number is its place in the cell, and a bonded neighbour is any atom within about 1.3 times the sum of the covalent radii, which at a saddle can be a mere contact. Stiff vibrations are the harmonic ones above 1300 cm⁻¹, of the atoms around the reacting bonds alone. A slab's gap and edges are those of the whole thin slab at its k-points, surface states and underside included, so they aren't the material's own. Where a molecule has no bound empty level, its LUMO is a state of its box. The dipole is the whole cell's, and is positive where its positive end is on top. Bader's charges are from VASP's smooth valence density, in basins that critic2 found, and in tests lay up to 0.23 e from those of our DFT code (about 6% of Si's, and 10% of H's). ", "in_order": [{"state": "the surface before the step", "is": "a minimum", "lengths_Å": {"Si79–N65": 1.71}, "bonded_neighbours_Å": {"N65": "Si79 1.71, Si59 1.74, Si58 1.74", "Si79": "F118 1.62, N69 1.70, N67 1.71, N65 1.71"}, "bader_charges_e": {"N65": -2.32, "Si79": 3.14}, "gap_eV": {"r²SCAN+rVV10": 4.27, "HSE06-D3(BJ)": 4.86}, "band_edges_from_the_vacuum_eV": {"r²SCAN+rVV10": {"highest_filled": -5.01, "lowest_empty": -0.74}, "HSE06-D3(BJ)": {"highest_filled": -5.67, "lowest_empty": -0.81}}, "dipole_e_Å": 0.5}, {"state": "the first arriving gas", "is": "a molecule of HF", "lengths_Å": {"F119–H120": 0.92}, "stiff_vibrations_per_cm": [4055], "bonded_neighbours_Å": {"F119": "H120 0.92", "H120": "F119 0.92"}, "bader_charges_e": {"F119": -0.77, "H120": 0.77}, "homo_lumo_gap_eV": {"r²SCAN+rVV10": 9.72, "HSE06-D3(BJ)": 10.73}}, {"state": "the second arriving gas", "is": "a molecule of H₂O", "lengths_Å": {"O121–H122": 0.96}, "stiff_vibrations_per_cm": [1629, 3778, 3882], "bonded_neighbours_Å": {"O121": "H122 0.96, H123 0.96", "H122": "O121 0.96"}, "bader_charges_e": {"O121": -1.25, "H122": 0.62}, "homo_lumo_gap_eV": {"r²SCAN+rVV10": 7.19, "HSE06-D3(BJ)": 7.95}}, {"state": "the surface after the step", "is": "a minimum", "lengths_Å": {"Si79–F119": 1.6, "N65–H122": 1.02, "Si79–N65": 2.83}, "stiff_vibrations_per_cm": [3437], "bonded_neighbours_Å": {"N65": "H122 1.02, Si59 1.72, Si58 1.72", "Si79": "F119 1.60, F118 1.61, N67 1.71, N69 1.71", "F119": "Si79 1.60", "H122": "N65 1.02"}, "bader_charges_e": {"N65": -2.0, "Si79": 3.17, "F119": -0.86, "H122": 0.47}, "gap_eV": {"r²SCAN+rVV10": 4.19, "HSE06-D3(BJ)": 4.78}, "band_edges_from_the_vacuum_eV": {"r²SCAN+rVV10": {"highest_filled": -4.94, "lowest_empty": -0.75}, "HSE06-D3(BJ)": {"highest_filled": -5.6, "lowest_empty": -0.81}}, "dipole_e_Å": 0.51}, {"state": "the leaving gas", "is": "a molecule of H₂O", "lengths_Å": {"O121–H120": 0.96}, "stiff_vibrations_per_cm": [1637, 3780, 3883], "bonded_neighbours_Å": {"H120": "O121 0.96", "O121": "H120 0.96, H123 0.96"}, "bader_charges_e": {"H120": 0.61, "O121": -1.23}, "homo_lumo_gap_eV": {"r²SCAN+rVV10": 7.2, "HSE06-D3(BJ)": 7.95}}]}, "structures": {"about": "Positions in Å of the reacting groups and the atoms that hold them, with the vacuum along +z. The minima and saddles are r²SCAN+rVV10's. The slab is periodic in its plane, so two bonded atoms may be printed a cell apart.", "the surface before the step": "Si58 -1.39 8.36 11.67; Si59 0.80 6.43 11.67; N65 0.25 8.01 12.15; N67 2.96 8.84 12.33; N69 0.77 10.75 12.34; Si79 1.33 9.19 12.74; F118 1.27 9.06 14.36", "the surface after the step": "Si58 -1.43 8.35 11.66; Si59 0.80 6.43 11.66; N65 0.17 7.94 12.18; N67 3.06 8.95 12.49; N69 0.87 10.84 12.50; Si79 1.90 9.81 13.40; F118 2.69 10.78 14.43; F119 1.20 8.86 14.48; H122 0.13 7.91 13.20"}, "run_times": ["r²SCAN+rVV10 relaxation in VASP, with the learned potential PET-MAD choosing the steps (118 atoms): 642 s on 16 vCPUs (AMD EPYC).", "r²SCAN+rVV10 single point in VASP, after a rough start in RPBE, 5 runs (118 to 120 atoms): 182 to 337 s each on 32 vCPUs (AMD EPYC, Intel Xeon).", "search for the lowest product with the learned potential PET-MAD and D3(BJ), 2 runs (120 to 123 atoms): 488 to 518 s each on 16 vCPUs (AMD EPYC).", "search for the step's paths with the learned potential PET-MAD and D3(BJ), 2 runs (123 atoms): 14,362 to 15,340 s each on 16 vCPUs (AMD EPYC).", "starts for a second search with the learned potential PET-MAD and D3(BJ), 2 runs (123 atoms): 413 to 489 s each on 8 vCPUs (AMD EPYC).", "searches for saddles and their ends with a learned potential, and not DFT, 2 runs (123 atoms): 84 to 221 s each on one shared H100.", "r²SCAN+rVV10 relaxation in VASP, with the learned potential PET-MAD choosing the steps, 4 runs (118 to 120 atoms): 191 to 322 s each on 32 vCPUs (AMD EPYC, Intel Xeon).", "r²SCAN+rVV10 relaxation of a molecule in VASP, with the learned potential PET-MAD choosing the steps, 3 runs (2 to 3 atoms): 79 to 112 s each on 8 vCPUs (AMD EPYC).", "r²SCAN+rVV10 single point of a molecule in VASP, after a rough start in RPBE, 3 runs (2 to 3 atoms): 69 to 94 s each on 8 vCPUs (AMD EPYC, Intel Xeon).", "first guesses at the step's saddles with the learned potential PET-MAD and D3(BJ) (120 atoms): 334 s on 16 vCPUs (Intel Xeon).", "relaxations with a learned potential, and not DFT (120 atoms): 54 s on one shared H100.", "checks of the proposed structures with the learned potential PET-MAD and D3(BJ) (120 atoms): 35 s on 8 vCPUs (AMD EPYC).", "rev-vdW-DF2 single point in VASP, after a rough start in RPBE, 3 runs (118 to 120 atoms): 114 to 140 s each on 16 vCPUs (AMD EPYC, Intel Xeon).", "RPBE single point in VASP, after a rough start in RPBE, 3 runs (118 to 120 atoms): 112 to 137 s each on 16 vCPUs (AMD EPYC, Intel Xeon).", "HSE06-D3(BJ) single point in VASP, after a rough start in RPBE, 3 runs (118 to 120 atoms): 295 to 383 s each on 32 vCPUs (AMD EPYC, Intel Xeon).", "rev-vdW-DF2 single point of a molecule in VASP, after a rough start in RPBE, 3 runs (2 to 3 atoms): 33 to 38 s each on 8 vCPUs (AMD EPYC, Intel Xeon).", "RPBE single point of a molecule in VASP, after a rough start in RPBE, 3 runs (2 to 3 atoms): 17 to 20 s each on 8 vCPUs (AMD EPYC, Intel Xeon).", "HSE06-D3(BJ) single point of a molecule in VASP, after a rough start in RPBE, 3 runs (2 to 3 atoms): 25 to 30 s each on 8 vCPUs (AMD EPYC, Intel Xeon).", "r²SCAN+rVV10 force constants by finite differences in VASP, 2 runs (118 to 120 atoms): 2,495 to 3,159 s each on 32 vCPUs (AMD EPYC).", "r²SCAN+rVV10 force constants by finite differences in VASP, 3 runs (2 to 3 atoms): 263 to 425 s each on 8 vCPUs (AMD EPYC, Intel Xeon)."]}